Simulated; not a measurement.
{"formula": "GaUCl5", "space_group": "C2/c", "property": "electric field gradients and quadrupole couplings", "method": {"name": "r²SCAN+U (U = 1 eV on uranium)", "program": "dft", "known_error": "In our tests on 74 crystals, none a known magnet or with a U, 83 quadrupole couplings lay typically 10% from the measured ones, but small ones can be far off, and in four salts with nearly degenerate d orbitals Fe's Mössbauer splittings were mostly 1.6 to 3 times too large."}, "notes": ["The gradients are for atoms at rest. Vzz is the tensor's principal value of largest size. A coupling is the size of eQVzz/h, for the isotope's tabulated quadrupole moment Q (Stone, IAEA, INDC(NDS)-0833, 2021). A site's number counts its element's sites in the structure's order.", "Spin–orbit coupling is left out, which can move the gradients at and beside U. In our tests it moved some heavy elements' by next to nothing, and Bi's in Bi₂Se₃ by over half.", "The gradients are those of the magnetic state, whose order, uneven filling of the orbitals or slight distortion can give a site a gradient or an asymmetry that the structure's symmetry forbids. Where it makes a site's atoms differ, the largest is given. An NQR line leaves out the hyperfine field of that order, which would split it.", "The remaining notes are on the crystal's structure and ground state.", "The ground state's moments on uranium are the spins alone, without the orbital moments that spin–orbit coupling brings. The real moments on uranium, and their order, may be quite different, or they may vanish.", "In our tests on UO₂, CeO₂ and CeF₃, the gap in r²SCAN+U was about 1 to 3 eV too narrow (against the measured gaps in Chen and Kaltsoyannis, J. Phys. Chem. C 126, 11426, 2022; Lukens et al., Chemical Science, 2023; and Itoh et al., Journal of Luminescence, 2009).", "r²SCAN+U can choose the wrong magnetic order, or give one to a crystal that really has none."], "caution": "The crystal's structure or ground state is in some doubt; see the notes after the results.", "structure": {"cell": {"a": 11.837, "b": 8.501, "c": 10.355, "beta": 114.9}, "sites": [["Ga", "4e", 0, 0.4945, 0.25], ["U", "4a", 0, 0, 0], ["Cl", "4e", 0, 0.1061, 0.25], ["Cl", "8f", 0.0731, 0.2833, 0.9704], ["Cl", "8f", 0.2271, 0.089, 0.6378]], "relaxed_in": "r²SCAN+U (U = 1 eV on uranium)", "starting_structure": "a calculated one from the Alexandria database"}, "values": {"sites": {"Ga": {"Vzz_1e21_V_per_m2": 1.52, "asymmetry": 0.11, "isotope": "69Ga", "quadrupole_coupling_size_MHz": 6.27, "highest_NQR_line_MHz": 3.14}, "U": {"Vzz_1e21_V_per_m2": null}, "Cl1": {"Vzz_1e21_V_per_m2": 7.37, "asymmetry": 0.62, "Vzz_axis": "along c", "isotope": "35Cl", "quadrupole_coupling_size_MHz": 14.6, "highest_NQR_line_MHz": 7.74}, "Cl2": {"Vzz_1e21_V_per_m2": 5.85, "asymmetry": 0.57, "Vzz_axis": "at 23° to its shortest bond (to U)", "isotope": "35Cl", "quadrupole_coupling_size_MHz": 11.6, "highest_NQR_line_MHz": 6.08}, "Cl3": {"Vzz_1e21_V_per_m2": 5.37, "asymmetry": 0.17, "Vzz_axis": "towards a neighbouring U", "isotope": "35Cl", "quadrupole_coupling_size_MHz": 10.6, "highest_NQR_line_MHz": 5.33}}}, "ground_state": {"method": "r²SCAN+U", "program": "dft", "energy_above_hull_meV_per_atom": 160, "magnetic_order": "ferromagnetic", "kind_of_order_is_decided_in_this_method": false}, "notes_on_the_results": {"notes": ["In 10²¹ V/m², Vzz comes out as +16.1 (asymmetry 0.65) at U. That isn't given as a value, since the f shell may be partly filled, and this calculation can't be relied on for which of its orbitals are filled.", "By Löwdin's projections, Cl1's p orbital along the axis of Vzz holds 1.69 electrons, and the two across it 1.83 each on average; Cl2's p orbital along the axis of Vzz holds 1.68 electrons, and the two across it 1.83 each on average; Cl3's p orbital along the axis of Vzz holds 1.68 electrons, and the two across it 1.83 each on average. These counts move charge from anions to cations, so they compare only between sites with like neighbours, and to about 0.03 electron. In our tests an imbalance of under 0.2 electron followed the gradient poorly.", "The remaining notes are on the crystal's structure and ground state.", "The magnetic order is undecided, since the lowest states are too close to rank with confidence.", "The gap depends on the order: in r²SCAN+U and on the same k-points, another state, with opposed spins and no net moment, has a gap that is 0.08 eV wider.", "The electrons with a U may settle in several states, and this is the lowest that a search found in this cell."]}, "run_times": {"this_property": ["r²SCAN+U single point with electric field gradients (14 atoms, 96 k-points, spin-polarised): 54 s on 16 vCPUs (Intel Xeon).", "r²SCAN+U single point (14 atoms, 96 k-points, spin-polarised): 72 s on 16 vCPUs (Intel Xeon).", "Together these used 34 vCPU-minutes."]}}